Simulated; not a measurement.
{"material": "amorphous Al₀.₈Er₀.₂O₁.₅ on SiGe₃", "family": "amorphous insulators on silicon, germanium and other cubic channels", "design": {"channel": "SiGe3", "host": "Al", "guest": "Er", "share": 0.2, "nitrogen": 0}, "what": "one cell of amorphous Al₀.₈Er₀.₂O₁.₅", "formula": "Al37Er9O69", "method": "Quenched from the melt with the learned potential PET-MAD, which also gave the vibrations, and relaxed with its cell in r²SCAN (our DFT code). The gap with vibrations is from one snapshot, so its difference from the gap at rest is noisy. A gap is at Γ. It passes over one filled level for every 20 anions, and up to as many empty ones that are spread over fewer than ten atoms. Our DFT code is version 0.2.0, and VASP is version 6.6.1, in our patched build r10. PET-MAD gives forces in two ways, as the gradient of its energy and by a quicker direct prediction, which needn't agree with it. This cell was quenched with the gradient, and the glasses in the method's own check against measurements with the direct forces. The optical permittivity is from r²SCAN in VASP.", "check_against_measurements": {"summary": "This method failed its check, against internal photoemission from one group on 12 channels and photoemission from seven groups on silicon. Between channels, a change in the insulator's conduction edge over the channel's valence edge was 0.68 eV off (root mean square), where 0.5 was allowed and predicting no change gives 0.70. A change of insulator was 0.69 eV off for electrons, against 0.64, and 0.87 for holes, against 0.92. Without silica, both were about twice as far off as predicting no change. Against internal photoemission, the conduction edges of insulators other than silica lay 0.5 eV too low on silicon, on average, and 0.5 eV too high on germanium. Barriers for holes were 0.7 eV too high on average, and Al₂O₃'s and HfO₂'s on silicon 0.9 to 2.3 eV too high. Nine of the alloy channels weren't compared, SiGe among them. The channel's gap, which the barrier for electrons subtracts, is unchecked, as are the density, the permittivity and the bonds.", "properties": {}}, "known_limit": "Where our DFT code holds a lanthanide's 4f shell in the core, it uses pslibrary's PAW files with an added f projector. That projector was set by agreement with VASP, so a repeat in VASP isn't wholly independent.", "caveats": ["The learned potential treated Er as Y. DFT has Er with its 4f shell in the core, so the edges leave out any 4f levels.", "By our own rule, a cell is partly crystallised if its cations' strongest Bragg peak is over half a perfect crystal's. Glassy ones have 0.15 to 0.4 of it, and some lie between.", "The hybrid's gaps of these glasses can miss those of real films by about 2 eV either way. Silica's is 9.9 eV against a measured 8.9 (Afanas'ev and Stesmans, 2000)."], "quench_ps": 14.1, "partly_crystallised": false, "density_g_cm3": 4.287, "optical_permittivity_zz": 2.877, "gap_ev": {"r2scan": 4.499, "hse06": 5.565, "dielectric_dependent_pbe0": 7.268, "dielectric_dependent_pbe0_with_vibrations": 7.022}, "cations": {"Al": {"anions_around": 4.432, "median_bond_angstrom": 1.797}, "Er": {"anions_around": 6.667, "median_bond_angstrom": 2.262}}, "largest_force_left_ev_angstrom": 0.029, "structure_from_learned_potential": {"lattice_angstrom": [[11.262, 0.0, 0.0], [0.0, 11.262, 0.0], [0.0, 0.0, 11.262]], "sites_fractional": [["Al", 0.7865, 0.0749, 0.7865], ["O", 0.0166, 0.2417, 0.8728], ["O", 0.7109, 0.8917, 0.536], ["O", 0.3723, 0.2361, 0.5904], ["O", 0.5074, 0.0345, 0.4927], ["O", 0.421, 0.6761, 0.4111], ["Al", 0.661, 0.4614, 0.221], ["Al", 0.7239, 0.7191, 0.1124], ["O", 0.9941, 0.7037, 0.9238], ["Al", 0.8874, 0.3311, 0.9077], ["O", 0.4406, 0.9467, 0.9942], ["O", 0.4432, 0.5021, 0.6367], ["Al", 0.3185, 0.261, 0.4473], ["Er", 0.0607, 0.0432, 0.8276], ["Er", 0.898, 0.0562, 0.3476], ["O", 0.8261, 0.7069, 0.4423], ["O", 0.8062, 0.2525, 0.758], ["Er", 0.3355, 0.5077, 0.8124], ["O", 0.6023, 0.2842, 0.4935], ["O", 0.7189, 0.0984, 0.14], ["Al", 0.1257, 0.8932, 0.3646], ["Al", 0.0196, 0.7601, 0.0808], ["O", 0.7984, 0.4756, 0.4506], ["O", 0.3517, 0.1618, 0.3293], ["Al", 0.2935, 0.1829, 0.7165], ["Al", 0.4013, 0.7947, 0.782], ["O", 0.5553, 0.3094, 0.7319], ["O", 0.4122, 0.2035, 0.0423], ["O", 0.6187, 0.7988, 0.3102], ["O", 0.7572, 0.5728, 0.1838], ["O", 0.484, 0.9885, 0.2412], ["O", 0.9654, 0.4697, 0.8984], ["O", 0.9628, 0.0398, 0.1458], ["O", 0.2815, 0.5606, 0.2779], ["Al", 0.6422, 0.9678, 0.2306], ["Al", 0.4639, 0.6401, 0.5596], ["O", 0.2127, 0.1369, 0.921], ["O", 0.4009, 0.391, 0.439], ["O", 0.7247, 0.4922, 0.6815], ["Al", 0.0241, 0.3529, 0.4345], ["Al", 0.8563, 0.0951, 0.0526], ["O", 0.1897, 0.6313, 0.8531], ["Al", 0.7697, 0.5862, 0.5639], ["O", 0.0967, 0.8885, 0.9928], ["O", 0.3705, 0.7395, 0.6382], ["O", 0.998, 0.9262, 0.458], ["Al", 0.7433, 0.332, 0.4372], ["Al", 0.4633, 0.3529, 0.0601], ["O", 0.115, 0.0401, 0.2972], ["O", 0.3715, 0.3646, 0.1895], ["Al", 0.3572, 0.079, 0.9513], ["Al", 0.2819, 0.7051, 0.3401], ["Al", 0.6421, 0.1181, 0.4906], ["Al", 0.3876, 0.9157, 0.1394], ["O", 0.801, 0.1925, 0.497], ["Al", 0.5043, 0.6975, 0.2661], ["O", 0.8479, 0.2558, 0.0464], ["O", 0.6096, 0.3571, 0.1089], ["Al", 0.8946, 0.2168, 0.6267], ["Al", 0.685, 0.7716, 0.4454], ["Al", 0.555, 0.1568, 0.7684], ["O", 0.6494, 0.1012, 0.8782], ["Al", 0.1113, 0.9773, 0.1365], ["O", 0.2726, 0.028, 0.1254], ["O", 0.9141, 0.0701, 0.6807], ["O", 0.6202, 0.6619, 0.5394], ["O", 0.4648, 0.4745, 0.9641], ["O", 0.7342, 0.3308, 0.28], ["O", 0.5203, 0.8895, 0.7548], ["O", 0.1831, 0.426, 0.9814], ["O", 0.257, 0.3234, 0.7815], ["O", 0.0336, 0.4696, 0.3321], ["O", 0.1713, 0.2866, 0.4148], ["O", 0.7503, 0.9148, 0.7617], ["O", 0.5528, 0.6758, 0.1168], ["O", 0.9701, 0.2339, 0.3386], ["Al", 0.5421, 0.617, 0.9739], ["O", 0.9847, 0.3289, 0.5786], ["Er", 0.8962, 0.853, 0.6153], ["Al", 0.3201, 0.1903, 0.1737], ["Er", 0.162, 0.4484, 0.1812], ["O", 0.1635, 0.7504, 0.4278], ["O", 0.7028, 0.0422, 0.3566], ["Er", 0.6297, 0.9084, 0.926], ["Er", 0.9107, 0.6147, 0.2975], ["O", 0.1937, 0.0719, 0.6749], ["O", 0.7472, 0.418, 0.9021], ["O", 0.0582, 0.8553, 0.7296], ["O", 0.8788, 0.7521, 0.148], ["O", 0.279, 0.9404, 0.4244], ["O", 0.1725, 0.2453, 0.1692], ["O", 0.8599, 0.6719, 0.6654], ["O", 0.265, 0.8601, 0.8127], ["Al", 0.6957, 0.3709, 0.7657], ["Al", 0.161, 0.2893, 0.9032], ["O", 0.0992, 0.8358, 0.2123], ["O", 0.5407, 0.5308, 0.2878], ["Er", 0.2218, 0.8846, 0.6104], ["O", 0.4104, 0.1181, 0.8043], ["Al", 0.4063, 0.0183, 0.3806], ["O", 0.0757, 0.6062, 0.1062], ["Al", 0.0824, 0.5588, 0.9488], ["Al", 0.7227, 0.2543, 0.1415], ["Al", 0.6294, 0.9333, 0.6575], ["Al", 0.1142, 0.1915, 0.3005], ["O", 0.6899, 0.6863, 0.9502], ["O", 0.648, 0.0922, 0.6548], ["O", 0.4499, 0.677, 0.8669], ["O", 0.6824, 0.8763, 0.1076], ["Al", 0.402, 0.467, 0.3082], ["Er", 0.8299, 0.5978, 0.8392], ["O", 0.3647, 0.7818, 0.2207], ["Al", 0.1268, 0.7831, 0.8571], ["Al", 0.4854, 0.3558, 0.583], ["O", 0.875, 0.0389, 0.9131]]}, "structure_after_r2scan": {"lattice_angstrom": [[11.311, 0.069, 0.227], [0.069, 10.955, -0.164], [0.227, -0.164, 11.283]], "sites_fractional": [["Al", 0.792, 0.0718, 0.7924], ["O", 0.0157, 0.2381, 0.8703], ["O", 0.7204, 0.8884, 0.5332], ["O", 0.3677, 0.2374, 0.5872], ["O", 0.5032, 0.0319, 0.4869], ["O", 0.4231, 0.6877, 0.4175], ["Al", 0.659, 0.4666, 0.2163], ["Al", 0.722, 0.7174, 0.1078], ["O", 0.9937, 0.7054, 0.9206], ["Al", 0.884, 0.3317, 0.9041], ["O", 0.4396, 0.9388, 0.9892], ["O", 0.446, 0.5023, 0.639], ["Al", 0.3035, 0.2718, 0.4521], ["Er", 0.0646, 0.0406, 0.8256], ["Er", 0.8963, 0.0589, 0.3465], ["O", 0.8271, 0.6898, 0.433], ["O", 0.8047, 0.2479, 0.7608], ["Er", 0.3415, 0.5046, 0.814], ["O", 0.6062, 0.2806, 0.4914], ["O", 0.7187, 0.0951, 0.1368], ["Al", 0.1209, 0.9, 0.3694], ["Al", 0.0154, 0.7689, 0.0753], ["O", 0.8307, 0.4493, 0.4624], ["O", 0.3429, 0.1677, 0.3317], ["Al", 0.2965, 0.18, 0.7153], ["Al", 0.402, 0.7974, 0.7905], ["O", 0.5548, 0.3085, 0.7315], ["O", 0.4083, 0.1984, 0.0412], ["O", 0.6247, 0.7964, 0.308], ["O", 0.7635, 0.5731, 0.1815], ["O", 0.4835, 0.9942, 0.2375], ["O", 0.9641, 0.4704, 0.8935], ["O", 0.964, 0.0474, 0.1484], ["O", 0.2817, 0.5677, 0.2864], ["Al", 0.641, 0.9689, 0.2286], ["Al", 0.4685, 0.6403, 0.56], ["O", 0.2079, 0.1329, 0.925], ["O", 0.3994, 0.3944, 0.4412], ["O", 0.7276, 0.4942, 0.6809], ["Al", 0.9947, 0.3781, 0.4416], ["Al", 0.86, 0.0934, 0.053], ["O", 0.1934, 0.6277, 0.855], ["Al", 0.7811, 0.5803, 0.5592], ["O", 0.0969, 0.8907, 0.9959], ["O", 0.373, 0.7413, 0.6449], ["O", 0.9846, 0.9289, 0.4533], ["Al", 0.7496, 0.3181, 0.4315], ["Al", 0.4631, 0.3491, 0.0576], ["O", 0.1094, 0.0506, 0.3037], ["O", 0.3702, 0.3677, 0.1891], ["Al", 0.3514, 0.0722, 0.9494], ["Al", 0.286, 0.7171, 0.3505], ["Al", 0.6397, 0.1076, 0.492], ["Al", 0.3905, 0.9156, 0.1383], ["O", 0.8026, 0.1803, 0.5016], ["Al", 0.5066, 0.6983, 0.2676], ["O", 0.8435, 0.2571, 0.0417], ["O", 0.6067, 0.3574, 0.1074], ["Al", 0.8978, 0.2109, 0.6266], ["Al", 0.6905, 0.7659, 0.4404], ["Al", 0.5551, 0.1532, 0.7707], ["O", 0.649, 0.0995, 0.8782], ["Al", 0.1118, 0.9823, 0.1422], ["O", 0.2715, 0.0266, 0.1275], ["O", 0.9199, 0.0632, 0.6835], ["O", 0.625, 0.6556, 0.5351], ["O", 0.4658, 0.4669, 0.9577], ["O", 0.728, 0.3339, 0.2779], ["O", 0.5287, 0.8804, 0.7582], ["O", 0.1761, 0.4258, 0.9877], ["O", 0.2575, 0.3226, 0.7864], ["O", 0.0313, 0.4816, 0.3256], ["O", 0.1601, 0.3064, 0.4186], ["O", 0.7575, 0.9081, 0.7615], ["O", 0.5579, 0.66, 0.1171], ["O", 0.9567, 0.2465, 0.3441], ["Al", 0.5454, 0.6114, 0.9694], ["O", 0.9879, 0.3257, 0.5864], ["Er", 0.9051, 0.8537, 0.6145], ["Al", 0.3153, 0.1936, 0.1769], ["Er", 0.1657, 0.4579, 0.1848], ["O", 0.1612, 0.7577, 0.4401], ["O", 0.7042, 0.0412, 0.3524], ["Er", 0.6305, 0.9049, 0.9246], ["Er", 0.9197, 0.6274, 0.2757], ["O", 0.1972, 0.0679, 0.6743], ["O", 0.7453, 0.4257, 0.8989], ["O", 0.0655, 0.8498, 0.725], ["O", 0.8722, 0.765, 0.1405], ["O", 0.2772, 0.94, 0.4199], ["O", 0.1689, 0.2529, 0.1749], ["O", 0.87, 0.6689, 0.6571], ["O", 0.2644, 0.8679, 0.8178], ["Al", 0.6935, 0.3724, 0.7647], ["Al", 0.157, 0.2879, 0.9056], ["O", 0.0929, 0.8381, 0.2172], ["O", 0.5402, 0.5323, 0.2955], ["Er", 0.23, 0.8782, 0.6094], ["O", 0.4093, 0.1138, 0.8029], ["Al", 0.4028, 0.0244, 0.3791], ["O", 0.0674, 0.6112, 0.1068], ["Al", 0.0796, 0.5571, 0.9491], ["Al", 0.7184, 0.2535, 0.1395], ["Al", 0.6403, 0.9225, 0.6618], ["Al", 0.1042, 0.2079, 0.3082], ["O", 0.6908, 0.6872, 0.9435], ["O", 0.6429, 0.0843, 0.6531], ["O", 0.4485, 0.6755, 0.8724], ["O", 0.6699, 0.8729, 0.1026], ["Al", 0.4003, 0.4691, 0.3112], ["Er", 0.8347, 0.5992, 0.8304], ["O", 0.3704, 0.7825, 0.2225], ["Al", 0.1293, 0.7815, 0.8551], ["Al", 0.4852, 0.352, 0.5789], ["O", 0.8784, 0.0306, 0.9138]]}, "run_times": ["r²SCAN and HSE06 on the channel's crystal in our DFT code (8 atoms): 227 s on 16 vCPUs (AMD EPYC).", "melt and quench of the insulator on the channel with PET-MAD, 10 runs (244 atoms): 983 to 1,603 s each on 16 vCPUs (AMD EPYC, Intel Xeon).", "r²SCAN relaxation of the stack in our DFT code, 10 runs (244 atoms): 220 to 540 s each on 16 vCPUs (AMD EPYC, Intel Xeon).", "melt, quench and vibrations of the glass with PET-MAD, on its energy's gradient, 6 runs (115 atoms): 2,101 to 4,535 s each on 4 vCPUs (AMD EPYC, Intel Xeon).", "r²SCAN relaxation of the glass in our DFT code, 6 runs (115 atoms): 203 to 601 s each on 16 vCPUs (AMD EPYC, Intel Xeon).", "levels of the glass in our DFT code, once with HSE06 and twice with dielectric-dependent PBE0, 6 runs (115 atoms): 159 to 315 s each on 16 vCPUs (AMD EPYC, Intel Xeon)."]}